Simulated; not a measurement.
{"formula": "BaAuSb", "space_group": "P-6m2", "property": "Mössbauer parameters", "of": {"nucleus": "121Sb"}, "method": {"name": "r²SCAN+rVV10", "program": "dft", "known_error": "In our tests its isomer shifts missed 16 measured ones by 0.5 mm/s on average, and its quadrupole couplings missed 83 measured ones of various elements, three of them Sb's, by 10% in the median."}, "notes": ["The parameters are for atoms at rest. Velocities are for the γ ray of 37.13 keV. The coupling is eQVzz, for the ground level's tabulated quadrupole moment Q of −543 mb (Stone, IAEA, INDC(NDS)-0833, 2021).", "The isomer shift is against InSb, from the density at the nucleus by a straight line that is fitted to the measured shifts of 16 sites. In our tests that line put InSb itself at +0.47 mm/s, and not at zero. How well it ranks similar crystals hasn't been tested.", "Spin–orbit coupling is left out, which can move the gradients at and beside Au and Sb. In our tests it moved some heavy elements' by next to nothing, and Bi's in Bi₂Se₃ by over half."], "structure": {"cell": {"a": 4.741, "c": 4.744}, "sites": [["Ba", "1a", 0, 0, 0], ["Au", "1d", "1/3", "2/3", 0.5], ["Sb", "1f", "2/3", "1/3", 0.5]], "relaxed_in": "r²SCAN+rVV10", "starting_structure": "a calculated one from the Alexandria database"}, "values": {"sites": {"Sb": {"isomer_shift_mm_per_s": 1.07, "quadrupole_coupling_mm_per_s": 10.45, "Vzz_1e21_V_per_m2": -23.8, "asymmetry": 0, "Vzz_axis": "along c"}}}, "ground_state": {"method": "r²SCAN+rVV10", "program": "dft", "energy_above_hull_meV_per_atom": 19, "magnetic_order": "none"}, "notes_on_the_results": {"notes": ["By Löwdin's projections, Sb's valence shell holds 1.58 s and 3.89 p electrons, of which the p orbital along the axis of Vzz holds 1.43 electrons, and the two across it 1.23 each on average. These counts move charge from anions to cations, so they compare only between sites with like neighbours, and to about 0.03 electron. In our tests such counts followed large changes of a gradient, but not always those of about 10%. In a few test crystals an s electron was worth about −19 mm/s of shift, and a p electron +1.", "The remaining notes are on the crystal's structure and ground state.", "The crystal lies 19 meV per atom above another structure of this formula, a measured one (COD 2200818) in space group P6_3/mmc."]}, "run_times": {"this_property": ["r²SCAN+rVV10 single point with electric field gradients (3 atoms, 24×24×24 k-mesh): 45 s on 16 vCPUs (AMD EPYC).", "r²SCAN+rVV10 single point with electric field gradients (3 atoms, 17×17×17 k-mesh): 29 s on 4 vCPUs (AMD EPYC).", "r²SCAN+rVV10 single point (3 atoms, 14×14×14 k-mesh): 24 s on 4 vCPUs (AMD EPYC).", "Together these used 16 vCPU-minutes."]}}